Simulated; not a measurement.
{"formula": "Y4GeTe4", "space_group": "C2/m", "property": "lattice thermal conductivity", "of": {"temperature_K": 600}, "method": {"name": "the phonons' Boltzmann equation with three-phonon, four-phonon and isotope scattering but none by electrons, and wave-like tunnelling between branches, on forces from r²SCAN+rVV10", "program": "The DFT code, phono3py 4.13 and FourPhonon 1.3, with our own scripts for the force constants", "known_error": "In our test of r²SCAN near 300 K on 44 crystals that are bonded in three dimensions, it lay typically 13% above single crystals' measured values and 50% above polycrystals', and one in ten was off by a factor of 2. None of those was a metal or a magnet, or held hydrogen."}, "notes": ["The crystal is taken as perfectly ordered, and any mixing of its elements on one kind of site, as in a solid solution, would usually lower the conductivity, and greatly if their masses differ widely.", "The conductivity is a mean over directions, for the perfect lattice as it is at 0 K, whether or not that survives to this temperature.", "The force constants were fitted to the forces in 158 randomly displaced supercells, without the long-range forces of Born charges, which need a gap.", "The strongest bonds set the cubic forces' share, which says little of a loosely held atom.", "The carriers' medians are weighted by the heat that each mode carries, and that of the free path needn't be the product of the other two. These medians follow whichever modes still carry the heat, so more scattering can raise them.", "Branches are counted from the lowest at each wavevector.", "The phonons' mesh has 1,050 wavevectors, and a listed mode's share of the heat is that of all its equivalent wavevectors together. The modes nearest Γ also stand for the longer waves that the mesh misses, so their shares, and those of the lowest frequencies, depend on the mesh.", "Tunnelling between branches is in the conductivity, and is left out of the shares of the heat and of the medians.", "An element's sites are numbered in the order in which the structure lists them.", "The heat capacity and the diffusivity too are the vibrations' alone.", "The supercells' electrons are smeared by 0.2 eV, which weakens any anomaly that comes from the Fermi surface.", "Wavevectors q are in the reciprocal axes of the conventional cell.", "The values leave out spin–orbit coupling."], "caution": "The crystal's structure or ground state is in some doubt; see the notes after the results.", "structure": {"cell": {"a": 14.326, "b": 4.29, "c": 10.53, "beta": 120.02}, "sites": [["Y", "4i", 0.1922, 0, 0.2917], ["Y", "4i", 0.4102, 0, 0.0944], ["Ge", "2a", 0, 0, 0], ["Te", "4i", 0.1945, 0, 0.7979], ["Te", "4i", 0.3987, 0, 0.5952]], "relaxed_in": "r²SCAN+rVV10", "starting_structure": "a guess, made by putting other elements into another crystal's structure, and relaxing or resizing it with learned potentials"}, "values": {"conductivity_W_per_m_K": 2.3, "conductivity_by_axis_W_per_m_K": {"a": 1.7, "b": 3.0, "c": 1.9}, "principal_conductivities_W_per_m_K": [1.7, 2.0, 3.0], "isotopically_pure_conductivity_W_per_m_K": 2.3, "conductivity_in_100_nm_grains_W_per_m_K": 1.6, "conductivity_by_axis_within_one_100_nm_grain_W_per_m_K": {"a": 1.2, "b": 2.3, "c": 1.3}, "frequency_below_which_heat_is_carried_in_100_nm_grains_cm-1": {"50%": 52, "90%": 121}, "percent_of_heat_by_the_lowest_three_branches_in_100_nm_grains": 64, "lattice_thermal_diffusivity_mm2_per_s": 1.7, "isochoric_heat_capacity_MJ_per_m3_K": 1.32, "heat_carriers": {"median_free_path_nm": 22, "median_speed_km_per_s": 1.9, "median_lifetime_ps": 11, "percent_of_heat_capacity_that_carries_half_the_heat": 1.7}, "frequency_below_which_heat_is_carried_cm-1": {"50%": 42, "90%": 104}, "percent_of_heat_by_frequency_cm-1": {"0 to 20": 18, "20 to 40": 29, "40 to 60": 24, "60 to 80": 13, "80 to 100": 5, "100 to 120": 4, "120 to 140": 3, "over 140": 5}, "percent_of_heat_by_branch": {"1": 34, "2": 21, "3": 18, "4": 5, "5": 4, "6": 2, "7 to 27": 16}, "modes_that_carry_the_most_heat": [{"branch": 1, "at": "q = (0, 1/15, 0)", "equivalent_wavevectors": 2, "frequency_cm-1": 11, "speed_km_per_s": 2.1, "lifetime_ps": 250, "percent_of_heat": 3.0}, {"branch": 2, "at": "q = (1/5, 1/15, −1/7)", "equivalent_wavevectors": 4, "frequency_cm-1": 16, "speed_km_per_s": 2.1, "lifetime_ps": 150, "percent_of_heat": 2.8}, {"branch": 1, "at": "q = (1/5, 0, −1/7)", "equivalent_wavevectors": 2, "frequency_cm-1": 11, "speed_km_per_s": 2.2, "lifetime_ps": 220, "percent_of_heat": 2.6}, {"branch": 1, "at": "q = (1/5, 1/15, −1/7)", "equivalent_wavevectors": 4, "frequency_cm-1": 15, "speed_km_per_s": 2.0, "lifetime_ps": 130, "percent_of_heat": 2.2}, {"branch": 3, "at": "q = (0, 1/15, 1/7)", "equivalent_wavevectors": 4, "frequency_cm-1": 28, "speed_km_per_s": 3.6, "lifetime_ps": 25, "percent_of_heat": 1.4}, {"branch": 3, "at": "q = (0, 1/15, 0)", "equivalent_wavevectors": 2, "frequency_cm-1": 21, "speed_km_per_s": 4.0, "lifetime_ps": 32, "percent_of_heat": 1.3}, {"branch": 3, "at": "q = (1/5, 0, −1/7)", "equivalent_wavevectors": 2, "frequency_cm-1": 19, "speed_km_per_s": 3.6, "lifetime_ps": 36, "percent_of_heat": 1.1}, {"branch": 1, "at": "q = (1/5, 1/15, 0)", "equivalent_wavevectors": 4, "frequency_cm-1": 16, "speed_km_per_s": 2.2, "lifetime_ps": 51, "percent_of_heat": 1.1}], "heat_capacity_weighted_anharmonic_linewidth_percent_of_frequency": 1.7, "cubic_forces_at_classical_thermal_displacements_percent_of_harmonic": 25, "four_phonon_percent_of_heat_carrying_phonons_scattering": 10, "tunnelling_percent_of_conductivity": 6}, "ground_state": {"method": "r²SCAN+rVV10", "program": "dft", "energy_above_hull_meV_per_atom": 0, "magnetic_order": "none"}, "notes_on_the_results": {"notes": ["The direction of the lowest principal value lies 8° from a.", "In r²SCAN+rVV10 the crystal has no gap, or one of under 0.1 eV. Heat that electrons carry, which is most of a good metal's, is left out, and so is their scattering of phonons. In our test, InAs, InSb and black phosphorus, whose calculated gaps are under 0.1 eV, came within 13% of their measured conductivities. Cu, TiC and θ-TaN came within 15% of the lattice's part in published calculations that have that scattering, but W was 4 times as high. Al was about 2 to 3.5 times as high as published even without it. TiN, HfN, TaC and NbC, which were checked for their high values, were 4 to 9 times as high as published lattice parts.", "The conductivity would be 12% higher without four-phonon scattering, and 1% lower in the relaxation-time approximation.", "Our own correction for the longest sound waves, which phono3py's mesh samples poorly, gives 9% of the conductivity.", "The grains' walls are taken to scatter every phonon. The conductivity in grains includes 0.14 W/(m K) of tunnelling, which was calculated again with the walls' scattering added to the modes' widths. The values by axis within one grain include tunnelling.", "Tunnelling isn't calculated again for the mean values without four-phonon scattering and with one isotope of each element, but is held at 0.14 W/(m K).", "By the fitted force constants, the lowest optical mode at Γ is 61 cm⁻¹, moving the atoms mostly along b, with 72% of its kinetic energy on Te (53% on Te2 and 19% on Te1) and 28% on Y (25% on Y1); and the lowest mode of the waves that double the cell, at q = (0, 0, 1/2), is 31 cm⁻¹, moving the atoms mostly along a, with 47% of its kinetic energy on Te (29% on Te1 and 19% on Te2), 42% on Y (25% on Y2 and 18% on Y1) and 10% on Ge. Under 40 cm⁻¹ the fit can be off by tens of cm⁻¹, and can hide a weak instability. A mode can be low because its atoms are heavy, so these shares needn't show which atom is held most loosely.", "A separate calculation of its harmonic spectrum, by frozen waves, found no imaginary mode at its own wavevectors.", "The remaining notes are on the crystal's structure and ground state.", "The ground state's bands, in r²SCAN+rVV10, touch or overlap only slightly, and that functional can close a real gap."]}, "run_times": {"this_property": ["Drawing of randomly displaced supercells: 2 s on 4 vCPUs (AMD EPYC).", "r²SCAN+rVV10 single point, 162 runs: from 16 s (36 atoms, 18 k-points) to 60 s (45 atoms, 40 k-points) on 16 vCPUs (AMD EPYC), summing to 77 min.", "phono3py and FourPhonon, phonon Boltzmann transport with three-phonon scattering and randomly sampled four-phonon processes, after a fit of force constants to given forces (9 atoms, 1,050 three-phonon q-points): 5.6 min on 16 vCPUs (AMD EPYC).", "Together these used 22 vCPU-hours."]}}